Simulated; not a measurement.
{"formula": "NiIrCl6", "space_group": "P-31c", "property": "Mössbauer parameters", "of": {"nucleus": "193Ir"}, "method": {"name": "r²SCAN+rVV10", "program": "dft", "known_error": "These runs use the DFT code's usual PAW data, as the ground state did."}, "notes": ["The hyperfine field rests on the calculated magnetic order, leaves out its orbital and dipolar parts, which can be as large, and isn't given as a value. It has hardly been tested at this nucleus, and may be several times off.", "Spin–orbit coupling is left out, which can move the gradients at and beside Ir. In our tests it moved some heavy elements' by next to nothing, and Bi's in Bi₂Se₃ by over half.", "The gradients are those of the magnetic state, whose order, uneven filling of the orbitals or slight distortion can give a site a gradient or an asymmetry that the structure's symmetry forbids.", "The gradient at Ir depends on how its open d shell is filled, which spin–orbit coupling, left out here, can change. In our tests on four salts of Fe with nearly degenerate d orbitals, the splittings were mostly 1.6 to 3 times too large.", "The remaining notes are on the crystal's structure and ground state.", "The magnetic orders were compared without spin–orbit coupling, which is strong on Ir, and can change which is lowest.", "r²SCAN+U+rVV10 can choose the wrong magnetic order, or give one to a crystal that really has none."], "caution": "The crystal's structure or ground state is in some doubt; see the notes after the results.", "values": {"sites": {"Ir": {"isomer_shift_mm_per_s": -1.15, "quadrupole_splitting_mm_per_s": 0.55, "Vzz_1e21_V_per_m2": 3.56, "asymmetry": 0, "Vzz_axis": "along c", "contact_hyperfine_field_T": null}}}, "structure": {"cell": {"a": 5.996, "c": 11.114}, "sites": [["Ni", "2a", 0, 0, 0.25], ["Ir", "2c", "1/3", "2/3", 0.25], ["Cl", "12i", 0.0202, 0.3421, 0.1313]], "relaxed_in": "r²SCAN+U+rVV10 (U = 2.4 eV on Ni)", "starting_structure": "a calculated one, made by putting other elements into a structure from the Materials Project or the Crystallography Open Database and relaxing it with the learned potential PET-OMat"}, "ground_state": {"method": "r²SCAN+U+rVV10", "program": "dft", "energy_above_hull_meV_per_atom": 0, "magnetic_order": "ferrimagnetic"}, "notes_on_the_results": {"notes": ["The parameters are for atoms at rest. Velocities are for the γ ray of 73 keV. They are calculated without the U, on the structure and in the magnetic order that r²SCAN+U+rVV10 gave. The splitting has the sign of eQVzz, for the ground level's tabulated quadrupole moment Q of +751 mb (Stone, IAEA, INDC(NDS)-0833, 2021).", "At Ir the calculation gives a contact hyperfine field of +7.3 T, counted as positive along the crystal's net spin moment.", "By Löwdin's projections in the DFT code, Ir's d orbitals hold 7.46 electrons, and dxy + dx²−y² − (dxz + dyz)/2 − dz² is +0.02, with z along the axis of Vzz. These counts move charge from anions to cations, so they compare only between sites with like neighbours, and to about 0.03 electron. A positive imbalance makes Vzz more positive, but uneven p orbitals, which aren't counted, often outweigh it.", "The isomer shift is against Ir metal, from the density at the nucleus by a straight line that is fitted to the measured shifts of 7 sites. So few sites make the known error itself unsure, and five of them are complex ions, which we calculated in salts of our own choice.", "The remaining notes are on the crystal's structure and ground state.", "The Ir ions lie on a symmetry axis and, by a rough count from the net moment, may have their d level partly filled. Uniform strains that split it led to no clearly lower state, but no run started from a Jahn–Teller distortion that alternates from ion to ion. So r²SCAN+U+rVV10 could have missed a gap that needs such a distortion, or an order of the orbitals or charges.", "The electrons with a U may settle in several states, and this is the lowest that a search found in this cell.", "The crystal comes out as a metal with its U, which suits insulators: a U favours moments, and an order of charges or orbitals that would open a gap can be missed.", "We don't give the band gap with spin–orbit coupling, which is in doubt."]}, "run_times": {"this_property": ["r²SCAN+rVV10 single point with electric field gradients (16 atoms, 600 k-points, spin-polarised): 41 s on 16 vCPUs (Intel Xeon).", "r²SCAN+rVV10 single point with electric field gradients on a coarser k-mesh as a check (16 atoms, 324 k-points, spin-polarised): 3.5 min on 4 vCPUs (Intel Xeon).", "r²SCAN+rVV10 single point (16 atoms, 32 k-points, spin-polarised): 72 s on 4 vCPUs (Intel Xeon).", "r²SCAN+rVV10 single point, 2 runs (16 atoms, 324 k-points, spin-polarised): 35 to 77 s each on 16 vCPUs.", "Together these used 60 vCPU-minutes."]}}